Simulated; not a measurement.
{"formula": "ThO2", "space_group": "Fm-3m", "property": "band gap", "method": {"name": "HSE06, without phonons or spin–orbit coupling, but for the values that name the coupling", "program": "dft"}, "notes": ["HSE06's band edges were sought on its k-mesh, at points where the ground state's bands lie at or near their edges, and where its own levels pointed to a narrower gap. So a place that symmetry doesn't fix is usually taken from those bands, and is only rough.", "The change that spin–orbit coupling makes to the gap is from HSE06 made self-consistent with it.", "Coordinates of k are in the reciprocal axes of the conventional cell."], "values": {"band_gap_eV": 6.12, "gap_type": "indirect", "valence_top_at": "near k = (0.52, 0.52, 0)", "conduction_bottom_at": "near k = (0.66, 0.66, 0)", "least_direct_gap_eV": 6.21, "least_direct_gap_at": "near k = (0.6, 0.6, 0)", "band_gap_with_spin_orbit_eV": 6.1, "least_direct_gap_with_spin_orbit_eV": 6.18}, "measured": ["The measured band gap is 5.9 eV, at an unstated temperature, on a single crystal and a film, taken here to be of the form with space group Fm-3m (quoted by Elwell et al., Nature, 2025).", "A measured gap includes the effects of vibrations and of spin–orbit coupling, which usually narrow it, and an optical one is lower again by the exciton's binding. Where the gap is indirect, a value that isn't said to be direct or indirect may be the lowest direct gap.", "Measured: band gap 5.5 eV (approximate).", "Measured: band gap 5.4 eV (fluorite (cubic), single crystal, spectroscopic ellipsometry).", "Measured: band gap 6.0 eV (fluorite).", "Measured: optical gap 6.0 eV (approximate value)."], "structure": {"cell": {"a": 5.602}, "sites": [["Th", "4a", 0, 0, 0], ["O", "8c", 0.25, 0.25, 0.25]], "relaxed_in": "r²SCAN", "starting_structure": "a measured one from the Crystallography Open Database"}, "ground_state": {"method": "r²SCAN", "program": "dft", "energy_above_hull_meV_per_atom": 0, "band_gap_eV": 4.91, "band_gap_with_spin_orbit_eV": 4.91, "magnetic_order": "none"}, "notes_on_the_results": {"notes": ["At their nearest, the two edges' k-points lie 0.22 Å⁻¹ apart."], "on_the_method": {"known_error": "In our tests on 19 crystals other than halides to which it gave over 6 eV, HSE06 missed the measured gap, mostly an edge of absorption, by 0.65 eV on average, and was usually too narrow."}}, "run_times": {"this_property": ["HSE06 single point with band energies, 2 runs (3 atoms, 5×5×5 k-mesh): 4 s (bands at 5 k-points) and 4 s (bands at 3 k-points) on 16 vCPUs (AMD EPYC).", "HSE06+SOC single point with band energies (3 atoms, 5×5×5 k-mesh, bands at 3 k-points): 11 s on 16 vCPUs (AMD EPYC).", "Together these used 5.1 vCPU-minutes."]}}